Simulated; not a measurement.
{"formula": "MgZnMnF6", "space_group": "P-31c", "property": "magnetic ordering temperature, exchange couplings and magnons", "method": {"name": "r²SCAN+U (U = 1.7 eV on Mn) fit to collinear orders' energies, with a classical Monte Carlo", "program": "The DFT code and UppASD 6.0.2", "known_error": "On oxides and fluorides with a U it was mostly too low, and came within a quarter of the measured ordering temperature for 7 of 9 in our first test but only 1 of 11 in a second, where it gave 0.1 to 2 times the measured one, and it was far too high for a ferromagnetic iodide."}, "notes": ["These values belong to the calculated collinear order, which may well not be the real one, and another order would have others.", "The couplings are from the energies of collinear orders, with the relaxed crystal held. 11 runs were made, in cells of up to 36 atoms. The k-meshes have 24 to 48 points.", "The magnons are from linear spin-wave theory without anisotropy.", "The Curie–Weiss temperature is much rougher than an ordering temperature, and can have the wrong sign where couplings compete.", "A coupling's neighbours are the number of such pairs that an atom of its first site has, on average.", "With the same couplings, quantum spins S would have mean-field and Curie–Weiss temperatures (S + 1)/S times as large as these classical ones.", "With a U the couplings and magnons may still be too strong. Classical spins order too low, which can hide that in the temperature.", "The remaining notes are on the crystal's structure and ground state.", "In our tests on five chlorides and bromides, the gap in r²SCAN with a U was up to 1.5 eV too narrow. We have tested no fluoride, whose gap may be several eV too narrow.", "r²SCAN+U can choose the wrong magnetic order, or give one to a crystal that really has none."], "caution": "The crystal's structure or ground state is in some doubt; see the notes after the results.", "structure": {"cell": {"a": 5.161, "c": 9.139}, "sites": [["Mg", "2c", "1/3", "2/3", 0.25], ["Zn", "2d", "2/3", "1/3", 0.25], ["Mn", "2b", 0, 0, 0], ["F", "12i", 0.0067, 0.3462, 0.1329]], "relaxed_in": "r²SCAN+U (U = 1.7 eV on Mn)", "starting_structure": "a calculated one from the Alexandria database"}, "values": {"neel_temperature_K": 1.5, "mean_field_temperature_K": 1.9, "curie_weiss_temperature_K": -1.5, "model_keeps_the_order": true, "magnon_bandwidth_meV": 0.2, "fastest_magnon_speed_km_per_s": 0.12, "slowest_magnon_speed_km_per_s": 0.09, "mean_spins_with_what_they_induce_μB": {"Mn": 5.0}, "chief_couplings": [{"pair": "Mn–Mn", "distance_Å": 4.57, "neighbours": 2, "spins": "opposed", "J_meV": -0.03}, {"pair": "Mn–Mn", "distance_Å": 5.16, "neighbours": 6, "spins": "parallel", "J_meV": 0.01}, {"pair": "Mn–Mn", "distance_Å": 6.89, "neighbours": 6, "spins": "opposed", "J_meV": -0.06}]}, "ground_state": {"method": "r²SCAN+U", "program": "dft", "energy_above_hull_meV_per_atom": 19, "magnetic_order": "antiferromagnetic", "kind_of_order_is_decided_in_this_method": false}, "notes_on_the_results": {"notes": ["They are fitted to E = −Σ J e·e over pairs of unit vectors, so a positive J favours parallel spins. There are 4 couplings, out to 9.1 Å, which take in those of longer bonds. Of the couplings, 1 is too small to tell from none, and taken as none. The fit has no separate term for 2 bonds within that reach. The fit misses the energies by 0.00 meV per spin, where those energies span 0.44 meV per spin.", "All of one atom's couplings add up to: Mn +0.48 meV. In such a sum each counts as positive where it favours this order. In the model, parallel spins lie 0.44 meV per spin above this order, with the structure held.", "In the model this order is stable against every small turn, so no spiral, canting or other order lies lower.", "The remaining notes are on the crystal's structure and ground state.", "The magnetic order is undecided, since the lowest states are too close to rank with confidence.", "The gap depends on the order: in r²SCAN+U and on the same k-points, another state, with a net moment of 5.0 μB per formula unit, has a gap that is 0.37 eV narrower."]}, "run_times": {"this_property": ["r²SCAN+U single point, 2 runs (18 atoms, 48 k-points, spin-polarised): 15 s each on 4 vCPUs (AMD EPYC).", "r²SCAN+U single point, 9 runs (36 atoms, spin-polarised): from 11 s (48 k-points) to 16 s (24 k-points) on 16 vCPUs (AMD EPYC), summing to 1.9 min.", "UppASD, classical Heisenberg Monte Carlo temperature scan with the model's ground state and spin waves (2 spins and 14 couplings per cell, supercells of some thousands of spins): 21 s on 16 vCPUs (Intel Xeon).", "Together these used 38 vCPU-minutes."]}}